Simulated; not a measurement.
{"formula": "Pd3Ag5", "space_group": "Cmmm", "property": "Bader charges", "method": {"name": "r²SCAN, with Bader's analysis of the density", "program": "our DFT code", "known_error": "In our tests on over 100 crystals, our DFT code's and VASP's mean charges of an element differed by 0.01 e in the median, and by about 0.3 e at most, in perchlorates, where our DFT code's match a calculation with all the electrons."}, "notes": ["A Bader charge is not an oxidation state: in a salt it's usually smaller, and in an alloy it also counts how the atoms share the space.", "Our own script averages the atoms' charges, and gives any maximum of the density on a bond between two like atoms of a non-metal or metalloid to those atoms.", "Electrons between the atoms, as in an electride, count as an atom's unless the density has a maximum there."], "structure": {"cell": {"a": 7.892, "b": 8.112, "c": 4.071}, "sites": [["Pd", "2a", 0, 0, 0], ["Pd", "4j", 0, 0.2511, 0.5], ["Ag", "2b", 0.5, 0, 0], ["Ag", "4e", 0.25, 0.25, 0], ["Ag", "4h", 0.2458, 0, 0.5]], "relaxed_in": "r²SCAN", "starting_structure": "a calculated one from the Alexandria database"}, "values": {"mean_charges_e": {"Pd": -0.17, "Ag": 0.1}, "mean_basin_volumes_Å3": {"Pd": 16.8, "Ag": 16.0}}, "ground_state": {"method": "r²SCAN", "program": "our DFT code", "energy_above_hull_meV_per_atom": 4, "magnetic_order": "none"}, "run_times": {"this_property": ["Our DFT code, r²SCAN single point with Bader charges (8 atoms, 700 k-points): 31 s on 4 vCPUs (AMD EPYC)."]}}